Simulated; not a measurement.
{"formula": "Mn3(SeO3)4", "space_group": "P-1", "property": "relaxed structure and formation energy", "method": {"name": "r²SCAN+U+rVV10 (U = 1.7 eV on Mn)", "program": "dft", "known_error": "On oxides and halides with a U in our tests, it missed measured formation enthalpies by 0.03 eV per atom and volumes by 2% on average. Its competing phases and elements may have used any of our builds. Put on one zero, their energies agreed within 0.13 meV per atom in nine of ten, but about one magnetic run in fifty ended in another state."}, "notes": ["A learned potential took the relaxation's first steps, and DFT finished it. No distortion of lower symmetry was looked for, except any that an order of spins or orbitals brings, so the crystal may be unstable against one.", "The hull is built from a list of measured and predicted phases of these elements, in the same method. Most of those were relaxed by a learned potential and then loosely by DFT, which in a few left the potential's cell as it was.", "The energies of the metals with a U, and of O₂, F₂ and Cl₂, each have a shift that is fitted to measured formation enthalpies.", "A label such as Mn1 counts that element's sites, in the structure's order.", "The formation energy is relative to Mn's fitted energy, trigonal Se and O₂'s fitted energy.", "In our tests on oxides, the gap in r²SCAN with a U missed measured ones by 0.5 eV on average, and was about as often too wide as too narrow.", "r²SCAN+U+rVV10 can choose the wrong magnetic order, or give one to a crystal that really has none."], "caution": "Some of these results are doubtful; see the notes after them.", "structure": {"cell": {"a": 8.277, "b": 8.245, "c": 9.957, "alpha": 73.1, "beta": 93.73, "gamma": 57.71}, "sites": [["Mn", "1a", 0, 0, 0], ["Mn", "1b", 0, 0, 0.5], ["Mn", "2i", 0.0686, 0.2487, 0.2304], ["Mn", "2i", 0.0629, 0.6103, 0.3235], ["Se", "2i", 0.2697, 0.1933, 0.9644], ["Se", "2i", 0.2941, 0.1272, 0.5695], ["Se", "2i", 0.3071, 0.6766, 0.8355], ["Se", "2i", 0.3542, 0.7174, 0.329], ["O", "2i", 0.0479, 0.4216, 0.8647], ["O", "2i", 0.1018, 0.102, 0.6017], ["O", "2i", 0.1039, 0.7495, 0.9132], ["O", "2i", 0.1501, 0.7973, 0.1931], ["O", "2i", 0.141, 0.7261, 0.6745], ["O", "2i", 0.2011, 0.2799, 0.3846], ["O", "2i", 0.2206, 0.31, 0.6372], ["O", "2i", 0.2366, 0.9143, 0.3942], ["O", "2i", 0.2159, 0.0209, 0.9587], ["O", "2i", 0.2801, 0.1765, 0.1409], ["O", "2i", 0.3358, 0.5308, 0.4352], ["O", "2i", 0.4431, 0.4235, 0.9046]], "relaxed_in": "r²SCAN+U+rVV10 (U = 1.7 eV on Mn)", "before_relaxation": {"source": "a calculated one from the Materials Project", "space_group": "P-1", "cell": {"a": 7.667, "b": 8.5, "c": 10.477, "alpha": 73.53, "beta": 88.23, "gamma": 66.06}, "sites": [["Mn", "1a", 0, 0, 0], ["Mn", "1b", 0, 0, 0.5], ["Mn", "2i", 0.0526, 0.2748, 0.2197], ["Mn", "2i", 0.056, 0.6251, 0.3198], ["Se", "2i", 0.2702, 0.2418, 0.9422], ["Se", "2i", 0.2808, 0.2056, 0.5151], ["Se", "2i", 0.3143, 0.7302, 0.7947], ["Se", "2i", 0.3194, 0.8092, 0.2783], ["O", "2i", 0.0644, 0.411, 0.8499], ["O", "2i", 0.1062, 0.1256, 0.5789], ["O", "2i", 0.1146, 0.7616, 0.8973], ["O", "2i", 0.1188, 0.8368, 0.1773], ["O", "2i", 0.1471, 0.7522, 0.6595], ["O", "2i", 0.1884, 0.3357, 0.35], ["O", "2i", 0.2093, 0.3664, 0.5932], ["O", "2i", 0.2161, 0.9816, 0.3558], ["O", "2i", 0.232, 0.0463, 0.9624], ["O", "2i", 0.2545, 0.2648, 0.1015], ["O", "2i", 0.3143, 0.6283, 0.393], ["O", "2i", 0.4516, 0.514, 0.8447]]}}, "values": {"formation_energy_eV_per_atom": -1.291, "energy_above_hull_meV_per_atom": 42, "band_gap_eV": 0.71, "gap_is_direct": false, "least_direct_gap_eV": 0.81, "density_g_per_cm3": 4.22, "volume_Å3_per_atom": 13.92, "magnetic_order": "ferromagnetic", "kind_of_order_is_decided_in_this_method": false, "net_moment_μB_per_formula_unit": 13.0, "dimensions_of_bonding": 2, "is_polar": false, "nearest_neighbours_Å": {"Se–O": 1.63, "Mn–O": 1.89}, "neighbours": {"Mn1": "6 O (2 at 1.91, 2 at 1.94 and 2 at 2.23 Å) [MnO₆ octahedron, uneven bonds, angles 86 to 94°]", "Mn2 and Mn3": "6 O at 1.89 to 2.28 Å [MnO₆ octahedron, uneven bonds, angles 77 to 101°]", "Mn4": "6 O at 2.11 to 2.40 Å [distorted MnO₆ trigonal prism]", "Se1, Se2 and Se4": "3 O at 1.66 to 1.76 Å [SeO₃ trigonal pyramid]", "Se3": "3 O (1 at 1.63, 1 at 1.77 and 1 at 1.83 Å) [SeO₃ trigonal pyramid]", "O1, O5 and O6": "1 Se at 1.70 to 1.83 Å and 2 Mn at 1.97 to 2.19 Å", "O2, O3 and O4": "1 Se at 1.75 to 1.77 Å and 2 Mn (1 at 1.89 to 1.94 and 1 at 2.18 to 2.40 Å)", "O7, O9 and O11": "1 Se at 1.66 to 1.72 Å and 1 Mn at 1.94 to 2.17 Å (Se–O–Mn 103 to 133°)", "O8": "1 Se at 1.74 Å and 2 Mn at 2.16 and 2.28 Å", "O10": "1 Se at 1.71 Å and 1 Mn at 1.90 Å (Se–O–Mn 127°)", "O12": "1 Se at 1.63 Å"}, "shortest_distances_of_other_pairs_Å": {"Mn–Mn": 3.16}, "lowest_mixture_of_other_formulas": [{"formula": "Mn3O(SeO3)3", "space_group": "C2/m", "share_of_atoms": 0.561, "formation_energy_eV_per_atom": -1.429, "structure_is_from": "the Materials Project"}, {"formula": "MnSe2O5", "space_group": "Pbcn", "share_of_atoms": 0.281, "formation_energy_eV_per_atom": -1.22, "structure_is_from": "the Materials Project"}, {"formula": "Mn(SeO3)2", "space_group": "P2_1/c", "share_of_atoms": 0.158, "formation_energy_eV_per_atom": -1.195, "structure_is_from": "the Materials Project"}], "energy_above_that_mixture_meV_per_atom": 42}, "notes_on_the_results": {"notes": ["The crystal's relaxation moved far from the starting structure.", "Through its 6 O, each Mn shares edges with 0 to 2 Mn and 0 to 2 Se, and corners with 1 to 4 Mn (Mn–O–Mn 124 to 131°) and 2 to 6 Se. Through its 3 O, Se1 shares corners with 4 Mn. Through their 3 O, Se2 and Se4 each share an edge with 1 Mn, and corners with 3 Mn. Through its 3 O, Se3 shares an edge with 1 Mn, and corners with 2 Mn.", "The strongest bonds, judged by their lengths, form layers, and the shortest contact between those is O–O at 2.65 Å.", "Without a learned potential's first steps, DFT ends in a similar structure, which isn't clearly lower.", "No other structure of this formula was found to lie lower.", "The magnetic order is undecided, since the lowest states are too close to rank with confidence.", "The gap depends on the order: in r²SCAN+U+rVV10 and on the same k-points, another state, with opposed spins and no net moment, has a gap that is 0.22 eV wider.", "Occupations of the d shells' natural orbitals, out of 1 for each spin, with U = 1.7 eV on Mn: Mn1, majority 0.99 × 3, 0.97, 0.48 and minority 0.24, 0.13, 0.08, 0.06, 0.04; Mn2, majority 0.99 × 3, 0.98, 0.48 and minority 0.23, 0.15, 0.08, 0.05 × 2; Mn3, majority 1.00, 0.99 × 2, 0.98, 0.48 and minority 0.23, 0.13, 0.08, 0.06, 0.05; Mn4, majority 1.00, 0.99 × 2, 0.98, 0.97 and minority 0.08, 0.07, 0.04 × 2, 0.02.", "The electrons with a U may settle in several states, and this is the lowest that a search found in this cell.", "The band gap is indirect, from Γ to the zone-boundary point k = (0.5, 0, 0). Both edges of the gap belong to the majority spin. The least direct gap within one spin lies at the zone-boundary point k = (0.5, 0, 0). Here k is in the reciprocal axes of the conventional cell."]}, "run_times": {"relaxation_and_ground_state": ["The learned potential PET-OMat, first guess at the structure, which DFT may not use (38 atoms): 18 s on 4 vCPUs (AMD EPYC).", "r²SCAN+U+rVV10 single point, 16 runs (spin-polarised): from 3 s (38 atoms, 18 k-points) to 6 s (152 atoms, 2×2×2 k-mesh, light settings) on one H100 GPU, summing to 65 s.", "r²SCAN+U+rVV10 single point, 76 runs (spin-polarised): from 23 s (38 atoms, 12 k-points, light settings) to 7.0 min (38 atoms, 36 k-points, light settings) on 4 vCPUs, summing to 1.8 h.", "r²SCAN+U+rVV10 single point, 22 runs (spin-polarised): from 23 s (38 atoms, 48 k-points, light settings) to 78 s (38 atoms, 96 k-points) on 16 vCPUs, summing to 13 min.", "r²SCAN+U+rVV10 search for the lowest filling of the orbitals, 4 runs (38 atoms, spin-polarised, light settings): from 62 s to 2.9 min (both of those: 8 k-points) on 4 vCPUs, summing to 7.2 min.", "r²SCAN+U+rVV10 relaxation, 12 runs (spin-polarised): from 25 s (38 atoms, 3×3×3 k-mesh, 2 steps) to 6.8 min (38 atoms, 48 k-points, 12 steps) on 16 vCPUs (AMD EPYC), summing to 27 min.", "r²SCAN+U+rVV10 relaxation, 11 runs (spin-polarised): from 5 s (38 atoms, 80 k-points, 2 steps) to 15 s (38 atoms, 48 k-points, 16 steps) on one H100 GPU, summing to 91 s.", "r²SCAN+U+rVV10 single point with band energies, 3 runs (38 atoms, 96 k-points, spin-polarised): from 60 s (bands at 31 k-points) to 5.8 min (bands at 179 k-points) on 16 vCPUs, summing to 8.1 min.", "Together these used 21 vCPU-hours and 2.6 min of an H100."]}}